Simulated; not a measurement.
{"formula": "RhIrCl6", "space_group": "C2", "property": "band gap", "method": {"name": "HSE06, without phonons or spin–orbit coupling, but for the values that name the coupling", "program": "dft", "known_error": "In our tests on 13 compounds of Ru, Rh or Os without moments, to which it gave under 2.3 eV, HSE06's gap was always wider than the measured one, by 0.35 eV on average."}, "notes": ["If this gap lies between the filled and the empty d levels of Ir and Rh, excitations within that shell can absorb light far below it.", "The change that spin–orbit coupling makes to the gap is from HSE06 made self-consistent with it.", "Coordinates of k are in the reciprocal axes of the conventional cell."], "values": {"band_gap_eV": 2.75, "gap_type": "indirect", "valence_top_at": "zone-boundary point k = (0, 1, 0)", "conduction_bottom_at": "zone-boundary point k = (0, 1, 0.5)", "least_direct_gap_eV": 2.86, "least_direct_gap_at": "zone-boundary point k = (0.5, 0.5, 0)", "band_gap_with_spin_orbit_eV": 2.62, "least_direct_gap_with_spin_orbit_eV": 2.68}, "structure": {"cell": {"a": 5.995, "b": 10.386, "c": 5.96, "beta": 108.66}, "sites": [["Rh", "2a", 0, 0, 0], ["Ir", "2a", 0, 0.6668, 0], ["Cl", "4c", 0.2238, 0.8333, 0.2324], ["Cl", "4c", 0.2476, 0.508, 0.2307], ["Cl", "4c", 0.2479, 0.1588, 0.2308]], "relaxed_in": "r²SCAN+rVV10", "starting_structure": "a calculated one from the Open Quantum Materials Database"}, "ground_state": {"method": "r²SCAN+rVV10", "program": "dft", "energy_above_hull_meV_per_atom": 0, "band_gap_eV": 1.61, "band_gap_with_spin_orbit_eV": 1.47, "magnetic_order": "none"}, "run_times": {"this_property": ["HSE06 single point with band energies, 2 runs (8 atoms): 11 s (3×3×3 k-mesh, bands at 5 k-points) and 25 s (4×4×4 k-mesh, bands at 2 k-points) on 16 vCPUs (Intel Xeon).", "HSE06+SOC single point with band energies (8 atoms, 3×3×3 k-mesh, bands at 5 k-points): 2.3 min on 16 vCPUs (Intel Xeon).", "Together these used 46 vCPU-minutes."]}}